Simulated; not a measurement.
{"formula": "Ag2ScInO4", "space_group": "P-3m1", "property": "point defect", "of": {"defect": "Mg on Sc's site"}, "method": {"name": "HSE06 supercell at one k-point, with the atoms held where r²SCAN left them after a search in PBEsol, and corrected for its size", "program": "VASP 6.6.1, with our DFT code for the band gap and the permittivities, and pydefect 0.10.1 for the correction", "known_error": "Only two deep acceptors' levels were checked, which were 0.06 and 0.13 eV deeper than measured; it binds localised holes less deeply than our study in r²SCAN, by up to 2 eV in the widest gaps."}, "notes": ["Charges from +1 to −1 were calculated, in a supercell of 72 atoms whose images lie 9.7 Å apart. There, at one mean-value k-point, away from Γ, VASP relaxed eight defect structures with PBEsol, and then, with r²SCAN, the best at each charge that the defect held. A relaxation stops, often at its first step in the second functional, once it is predicted to gain under 4 meV more in the first or 8 meV in the second, and that gain is counted. One that runs out of steps may have up to 50 meV left. The size correction (after Kumagai and Oba) uses a static permittivity of 7.9 to 11.8 by axis.", "Only the nearest neighbours are listed, so longer bonds may be left out.", "The remaining notes are on the crystal's structure and ground state.", "r²SCAN puts Cu's and Ag's filled d levels too high, so such a compound's gap is typically 0.8 to 1.5 eV too narrow, and can close."], "caution": "Some of these results are doubtful; see the notes after them.", "structure": {"cell": {"a": 3.243, "c": 12.524}, "sites": [["Ag", "2d", "1/3", "2/3", 0.246], ["Sc", "1a", 0, 0, 0], ["In", "1b", 0, 0, 0.5], ["O", "2d", "1/3", "2/3", 0.0805], ["O", "2d", "1/3", "2/3", 0.4126]], "relaxed_in": "r²SCAN", "starting_structure": "a calculated one from the Open Quantum Materials Database"}, "values": {"host_band_gap_eV": 2.18, "stable_charges": [0, -1], "further_charges_may_be_stable": true, "transition_levels": [{"charges": "0/-1", "above_valence_band_eV": null, "below_conduction_band_eV": null}]}, "ground_state": {"method": "r²SCAN", "program": "our DFT code", "energy_above_hull_meV_per_atom": 3, "magnetic_order": "none"}, "notes_on_the_results": {"notes": ["VASP then ran HSE06 on two of the defect's structures and on the perfect cell, with the atoms held. Those are the states that were stable in r²SCAN or might become so, and the hybrid hasn't tested any other charge. The valence-band top is the perfect cell's highest level, moved by r²SCAN's step from its k-point to the true top, and the gap of 2.2 eV is HSE06's by our DFT code.", "As the Fermi level rises through the gap, the defect's charge goes from 0 to −1. (0/−1) isn't settled: at a charge of 0, the study in r²SCAN, with self-interaction taken out, traps its hole, and the hybrid binds it less than that study does, and by under 0.6 eV if at all, on a structure from that study. It isn't known whether the defect can turn positive.", "Counting from the valence-band top, the study from r²SCAN's energies, in the same gap, has (0/−1) at 0.39 eV. That study's energy at a charge of 0 isn't plain r²SCAN's, whose self-interaction tends to spread a carrier. The trapped hole's energy is taken from its orbital, as calculated in the same structure without that carrier.", "At a charge of −1, it has 6 O at 2.15 Å, where Sc had 6 O at 2.13 Å.", "With self-interaction taken out, the study in r²SCAN traps a hole 0.39 eV from the valence-band top, at a charge of 0. Methods can differ by half an eV or more on such a carrier, even on one structure.", "These further numbers aren't settled. A state at a charge of 0 isn't counted, since a carrier is bound less than in r²SCAN with its self-interaction taken out. If it is counted, then by HSE06's own states, at 0 and −1, (0/−1) lies 0.24 eV above the valence-band top. The energy of so spread a hole depends on the cell. At its one k-point, the perfect crystal's highest filled level lies 0.04 eV below the valence-band top, and the hole gains up to 0.13 eV by exchange with itself.", "No starting structure put a second hole into the first one's distortion, so a state with two may lie lower than any here, which would deepen its level or add one."]}, "run_times": {"this_property": ["Our DFT code, r²SCAN single point (8 atoms, 98 k-points): 7 s on 4 vCPUs (Intel Xeon).", "Our DFT code, HSE06 single point with band energies (8 atoms, 225 k-points, bands at 2 k-points): 63 s on 16 vCPUs (AMD EPYC).", "Our DFT code, r²SCAN single point with band energies (8 atoms, 225 k-points, bands at 4 k-points): 7 s on 4 vCPUs (Intel Xeon).", "Our DFT code, r²SCAN DFPT Γ-point phonons, permittivity and Born charges with their ground state (8 atoms, 225 k-points, further k-points of its own for the field's response): 25 s on 16 vCPUs (AMD EPYC).", "pydefect, finite-size charge corrections, 12 runs: 2 to 3 s each on 4 vCPUs, summing to 28 s.", "Its runs, timed or not, include those on the perfect crystal, and the semilocal search for the defect's structures."]}}